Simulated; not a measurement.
{"formula": "Ba2In2O5", "space_group": "Pmm2", "property": "Bader charges", "method": {"name": "r²SCAN, with Bader's analysis of the density", "program": "our DFT code", "known_error": "In our tests on over 100 crystals, our DFT code's and VASP's mean charges of an element differed by 0.01 e in the median, and by about 0.3 e at most, in perchlorates, where our DFT code's match a calculation with all the electrons."}, "notes": ["Sites are numbered by element in the order of the structure's list, and are given only where an element's atoms differ by 0.05 e or more.", "A Bader charge is not an oxidation state: in a salt it's usually smaller, and in an alloy it also counts how the atoms share the space.", "Our own script averages the atoms' charges, and gives any maximum of the density on a bond between two like atoms of a non-metal or metalloid to those atoms.", "The remaining notes are on the crystal's structure and ground state.", "The gap of an oxide of Zn, Cd, In or tetravalent Sn in r²SCAN is often half the real one."], "caution": "The crystal's structure or ground state is in some doubt; see the notes after the results.", "values": {"mean_charges_e": {"Ba": 1.56, "In": 1.83, "O": -1.36}, "charges_of_unlike_sites_e": {"In1": 1.86, "In2": 1.87, "In3": 1.96, "In4": 1.65, "O1": -1.35, "O2": -1.34, "O3": -1.36, "O4": -1.4, "O5": -1.34, "O6": -1.33, "O7": -1.38, "O8": -1.34}, "mean_basin_volumes_Å3": {"Ba": 23.8, "In": 13.9, "O": 14.8}}, "structure": {"cell": {"a": 4.048, "b": 8.571, "c": 8.599}, "sites": [["Ba", "2g", 0, 0.2536, 0], ["Ba", "2g", 0, 0.2554, 0.4667], ["In", "1c", 0.5, 0, 0.2194], ["In", "1c", 0.5, 0, 0.7371], ["In", "1d", 0.5, 0.5, 0.2316], ["In", "1d", 0.5, 0.5, 0.727], ["O", "1a", 0, 0, 0.2854], ["O", "1a", 0, 0, 0.6585], ["O", "1b", 0, 0.5, 0.2115], ["O", "1c", 0.5, 0, 0.9774], ["O", "1d", 0.5, 0.5, 0.4883], ["O", "1d", 0.5, 0.5, 0.9646], ["O", "2h", 0.5, 0.2455, 0.2375], ["O", "2h", 0.5, 0.2547, 0.7204]], "relaxed_in": "r²SCAN", "starting_structure": "a calculated one from the Materials Project"}, "ground_state": {"method": "r²SCAN", "program": "our DFT code", "energy_above_hull_meV_per_atom": 70, "magnetic_order": "none"}, "notes_on_the_results": {"notes": ["The remaining notes are on the crystal's structure and ground state.", "The crystal's relaxation began in space group Aem2 with 36 atoms in the primitive cell, and ended within 0.03 Å of the higher symmetry of space group Pmm2.", "Another structure of this formula, one from the Materials Project in space group Ima2, lies 69 meV per atom below the crystal."]}, "run_times": {"this_property": ["Our DFT code, r²SCAN single point with Bader charges (18 atoms, 126 k-points): 2.0 min on 4 vCPUs (Intel Xeon)."]}}